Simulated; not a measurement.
{"formula": "InSe2", "space_group": "Cmcm", "property": "relaxed structure and formation energy", "method": {"name": "r²SCAN", "program": "dft", "known_error": "On compounds other than oxides and halides in our tests, it missed measured formation enthalpies by 0.06 eV per atom and volumes by 1.6% on average. Its competing phases and elements may have used any of our builds. Put on one zero, their energies agreed within 0.13 meV per atom in nine of ten, but about one magnetic run in fifty ended in another state."}, "notes": ["A learned potential took the relaxation's first steps, and DFT finished it. No distortion of lower symmetry was looked for, except any that an order of spins or orbitals brings, so the crystal may be unstable against one.", "The hull is built from a list of measured and predicted phases of these elements, in the same method. Most of those were relaxed by a learned potential and then loosely by DFT, which in a few left the potential's cell as it was.", "The states at the Fermi level are averaged over about 0.1 eV.", "A label such as Se1 counts that element's sites, in the structure's order."], "values": {"formation_energy_eV_per_atom": -0.499, "energy_above_hull_meV_per_atom": 77, "cohesive_energy_eV_per_atom": 2.98, "band_gap_eV": 0.0, "states_at_fermi_level_per_eV_per_atom": 0.16, "unenhanced_sommerfeld_coefficient_mJ_per_K2_per_mol_of_atoms": 0.38, "density_g_per_cm3": 6.11, "volume_Å3_per_atom": 24.72, "magnetic_order": "none", "dimensions_of_bonding": 3, "is_polar": false, "nearest_neighbours_Å": {"Se–Se": 2.72, "In–Se": 2.73}, "neighbours": {"In": "6 Se (2 at 2.73, 2 at 2.79 and 2 at 2.80 Å) [InSe₆ octahedron, angles 82 to 98°]", "Se1": "2 Se at 2.72 Å and 2 In at 2.80 Å", "Se2": "4 In (2 at 2.73 and 2 at 2.79 Å)"}, "lowest_mixture_of_other_formulas": [{"formula": "In2Se3", "space_group": "P6_1", "share_of_atoms": 0.833, "formation_energy_eV_per_atom": -0.692, "structure_is_from": "the Materials Project"}, {"formula": "Se", "share_of_atoms": 0.167}], "energy_above_that_mixture_meV_per_atom": 77}, "structure": {"cell": {"a": 4.001, "b": 13.892, "c": 5.337}, "sites": [["In", "4c", 0, 0.1598, 0.25], ["Se", "4c", 0, 0.5192, 0.25], ["Se", "4c", 0, 0.7997, 0.25]], "relaxed_in": "r²SCAN", "before_relaxation": {"source": "a calculated one from the Alexandria database", "space_group": "Cmcm", "cell": {"a": 4.017, "b": 13.252, "c": 5.553}, "sites": [["In", "4c", 0, 0.1569, 0.25], ["Se", "4c", 0, 0.5092, 0.25], ["Se", "4c", 0, 0.803, 0.25]]}}, "notes_on_the_results": {"notes": ["Through its 6 Se, In shares edges with 6 In, and corners with 2 In (In–Se–In 156°).", "The formation energy is relative to tetragonal In and trigonal Se.", "Another structure of this formula, one from the Materials Project in space group P4/nmm, lies 229 meV per atom above the crystal.", "No moments survive from a start with parallel spins.", "It has no gap, as the valence and conduction bands overlap, by at least 0.61 eV."]}, "run_times": {"relaxation_and_ground_state": ["The learned potential PET-MAD, first guess at the structure, which DFT may not use (6 atoms): 10 s on 4 vCPUs (AMD EPYC).", "r²SCAN single point, 4 runs (6 atoms): from 7 s (216 k-points, light settings) to 12 s (72 k-points, spin-polarised) on 4 vCPUs (AMD EPYC), summing to 41 s.", "r²SCAN relaxation (6 atoms, 288 k-points, 6 steps): 26 s on 4 vCPUs (AMD EPYC).", "r²SCAN single point with band energies, 2 runs (6 atoms, 320 k-points): 9 s (bands at 261 k-points) and 15 s (bands at 831 k-points) on 16 vCPUs (AMD EPYC).", "r²SCAN single point with band energies, 2 runs (6 atoms, 320 k-points): 9 s (bands at 10 k-points) and 14 s (bands at 29 k-points) on 4 vCPUs (AMD EPYC).", "Together these used 13 vCPU-minutes."]}}